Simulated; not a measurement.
{"step": "CH3NH* → CH3* + NH*", "face": "Mo(110)", "about": "Part of a network of reactions for the thermal atomic layer deposition of Mo on itself. The slab was cut from the crystal at rev-vdW-DF2's lattice (a = 3.149 Å), and is 6.7 Å thick, with its lowest 50% of atoms held. In rev-vdW-DF2's tests of this slab with Cl, CO and an adatom, a finer k-mesh than the energies' moved an energy of adsorption by up to 0.03 eV (1.5%), a wider cell (where the site was the same) by 0.02 eV (0.8%), and more held layers by 0.02 eV (0.9%), where the percentages are of those energies' mean size. ", "method": "Plane-wave PAW DFT in our DFT code. rev-vdW-DF2 made the structures and vibrations, from starts that learned potentials proposed, and r²SCAN+rVV10, optB88-vdW and RPBE are single points on those structures. optB88-vdW is close kin to rev-vdW-DF2, so their agreement shows little, and RPBE has no dispersion, so it binds large fragments too weakly. A star marks what is adsorbed. Each fragment is alone in its cell on a clean face, where a film that grows is crowded and rough. Energies are electronic, with no zero-point energy unless they say so. The slab is Mo64, with its lowest 32 atoms held, in a cell of 1.12 nm² by 22.5 Å, with a dipole correction. Its k-mesh is 2×2 shifted for structures and 3×3 for energies, which are extrapolated from a Gaussian smearing of 0.2 eV. Each energy had a search for lower electronic states. rev-vdW-DF2's also tested for a magnet, and the other methods have spin only where it found one. Wavenumbers are with the slab held still, so by the reduced mass the stretch of a bond to one of its atoms is too low, by up to about half where that atom is much the lighter. Reactants and products are each at their lowest found, and apart, from runs that aren't among those timed here. Atoms count as bonded within 1.22 times the sum of their covalent radii plus 0.1 Å, and hollows of different stacking aren't told apart.", "search": "The learned potential PET-MAD began 18 scans and 40 guesses with the bonds half made, and refined the lowest, which it also tried at 24 other places. DFT tried 2 of the lowest paths, and a lower one may exist. Moves between sites and conformers are taken to be faster than the step. One calculator jumped between all these structures, which is the likely cause of any warning on its trajectory's energy.", "known_errors": ["Against 15 barriers of small molecules on Ru, Rh, Ir and NiAl, derived from measurements (three are those of functionals that match molecular beams, one of them RPBE), the mean absolute error was 0.41 eV (46% of the mean size) in rev-vdW-DF2, 0.50 (55%) in r²SCAN+rVV10, 0.35 (39%) in optB88-vdW and 0.16 (18%) in RPBE. On average rev-vdW-DF2 put the 7 from the gas 0.56 eV (77%) too low, the 5 splittings on the surface 0.29 eV (31%) too low and the 3 recombinations 0.28 eV (22%) too high. In rev-vdW-DF2, 29 differences between them of over 0.2 eV (0.87 on average) were 58% off, and 86% had the right sign. So rev-vdW-DF2 missed our pass mark (0.2 eV and 25%, with differences under 50% off and 85% right in sign). RPBE met it. Trends between faces are barely tested. No measured case had a halogen, a precursor or a large ligand, or was on Mo or a silicide.", "A random 162 steps were searched again on PET-MAD alone, about three times as hard and from another seed. In rev-vdW-DF2 its top was over 0.1 eV lower (about 14% of a typical barrier) in 24, and that much higher in 11. Only 10 of the lower ones were converged saddles that lead to the products, and those were at most 0.5 eV lower.", "As a test of the program alone, VASP made r²SCAN+rVV10 single points on the same structures for 1099 steps of smaller fragments without spin. Its barriers differed from our DFT code's by a mean 0.004 eV (0.6% of their mean size), and by at most 0.03."], "outcome": "The top is a saddle that was converged on DFT's forces, with a negative curvature along its mode. DFT relaxations from its two sides gave the structures before and after it. Those could stop at 0.05 eV/Å, so either may be a shelf and no true minimum.", "top_above_the_reactants_eV": {"rev-vdW-DF2": 1.23, "r²SCAN+rVV10": 1.28, "optB88-vdW": 1.26, "RPBE": 1.34, "range": "0.11 eV, 9% of their mean size (0.05 eV without RPBE)"}, "reaction_energy_eV": {"rev-vdW-DF2": -1.33, "r²SCAN+rVV10": -1.51, "optB88-vdW": -1.26, "RPBE": -1.13, "range": "0.38 eV, 29% of their mean size (0.25 eV without RPBE)", "signs": "agree"}, "rates": {"about": "By transition-state theory, at kT/h over the highest in free energy of the top and the two sides, with no tunnelling, diffusion or count of equivalent paths. Where two fragments meet, a constant is per site, and is to be multiplied by both coverages. The adsorbate's atoms vibrate harmonically on a rigid slab, with imaginary modes and those under 50 cm⁻¹ raised to that, which understates the entropy of what is loosely bound.", "°C": [200, 300, 400], "forward": {"rev-vdW-DF2_zero_point_change_to_the_top_eV": -0.14, "rev-vdW-DF2_prefactor_over_the_top_at_300_°C_per_s": "6.6e+12", "log10_rate_constant_per_s": {"rev-vdW-DF2": [1.1, 3.2, 4.7], "r²SCAN+rVV10": [0.6, 2.8, 4.4], "optB88-vdW": [0.8, 3.0, 4.5], "RPBE": [-0.1, 2.2, 3.9], "range": [1.2, 1.0, 0.8], "range_without_RPBE": [0.5, 0.4, 0.3]}}, "backward": {"rev-vdW-DF2_zero_point_change_to_the_top_eV": 0.02, "rev-vdW-DF2_prefactor_over_the_top_at_300_°C_per_s": "2.1e+13", "log10_rate_constant_per_s": {"rev-vdW-DF2": [-14.2, -9.3, -5.9], "r²SCAN+rVV10": [-16.6, -11.3, -7.6], "optB88-vdW": [-13.8, -9.0, -5.6], "RPBE": [-13.3, -8.6, -5.3], "range": [3.3, 2.7, 2.3], "range_without_RPBE": [2.8, 2.3, 2.0]}}}, "in_rev-vdW-DF2": {"apart": {"CH3NH*": "N to 2 Mo", "CH3*": "C to 3 Mo", "NH*": "N to 3 Mo"}, "along_the_path": {"before": {"eV_against_the_top_on_the_structures_mesh": -1.2, "parting_C1–N5_Å": 1.48, "bonded": "N to 2 Mo"}, "top": {"eV_against_the_top_on_the_structures_mesh": 0.0, "parting_C1–N5_Å": 1.95, "bonded": "C to 1 Mo; H to 1 Mo; N to 3 Mo"}, "after": {"eV_against_the_top_on_the_structures_mesh": -2.41, "parting_C1–N5_Å": 2.91, "bonded": "C to 3 Mo; H to 1 Mo; N to 3 Mo"}}, "at_the_top": {"bonds_to_the_slab_Å": {"C1–Mo(s)": [2.37], "H3–Mo(s)": [2.15], "N5–Mo(s)": [2.1, 2.11, 2.31]}, "own_bonds_Å": {"C1–H2": 1.09, "C1–H3": 1.13, "C1–H4": 1.09, "N5–H6": 1.03}, "bader_charge_e": -0.77, "bader_charges_e": {"C1": -0.13, "H2": 0.05, "H3": 0.01, "H4": 0.05, "N5": -1.13, "H6": 0.39}, "work_function_eV": {"clean": 4.84, "with_it": 4.3}, "d_band_centre_of_the_bonded_atoms_when_clean_eV": -0.21, "largest_move_of_a_slab_atom_Å": 0.15, "wavenumbers_cm-1": "624i 113 199 210 250 389 404 535 727 782 1004 1161 1276 1388 2551 3014 3104 3348", "structure_Å": "C1 0.00 0.00 2.48; H2 -0.89 0.17 3.09; H3 0.01 -1.07 2.09; H4 0.95 0.19 2.98; N5 0.04 1.66 1.45; H6 -0.10 2.12 2.35; Mo(s) -0.31 -0.22 0.14; Mo(s) 1.51 2.27 0.07; Mo(s) -1.33 2.37 0.03"}}, "run_times": ["a search for a fragment's poses with the learned potential PET-MAD (70 atoms): 125 s on 16 vCPUs (AMD EPYC).", "a search for a step's saddles with the learned potential PET-MAD (70 atoms): 531 s on 16 vCPUs (AMD EPYC).", "rev-vdW-DF2 search for a saddle and its ends in our DFT code, with the learned potential PET-MAD choosing the steps (70 atoms): 448 s on 16 vCPUs (AMD EPYC).", "rev-vdW-DF2 relaxation of a slab in our DFT code (64 atoms): 29 s on 16 vCPUs (AMD EPYC).", "rev-vdW-DF2 single point on a slab in our DFT code, with a search for lower electronic states, 3 runs (64 to 70 atoms): 19 to 329 s each on 16 vCPUs (AMD EPYC).", "r²SCAN+rVV10 single point on a slab in our DFT code, with a search for lower electronic states, 2 runs (64 to 70 atoms): 112 to 123 s each on 16 vCPUs (AMD EPYC).", "optB88-vdW single point on a slab in our DFT code, with a search for lower electronic states, 2 runs (64 to 70 atoms): 37 to 40 s each on 16 vCPUs (AMD EPYC).", "RPBE single point on a slab in our DFT code, with a search for lower electronic states, 2 runs (64 to 70 atoms): 32 to 34 s each on 16 vCPUs (AMD EPYC).", "rev-vdW-DF2 force constants of an adsorbate by finite differences in our DFT code (70 atoms): 566 s on 16 vCPUs (AMD EPYC)."]}